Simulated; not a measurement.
{"formula": "K2TeCl6", "space_group": "P2_1/c", "property": "infrared spectrum", "method": {"name": "r²SCAN+rVV10, from the harmonic vibrations at Γ and the Born charges, with the response to a field in r²SCAN", "program": "dft", "known_error": "In our tests of r²SCAN on 200 measured infrared and Raman lines of 41 crystals, half of the frequencies were within 1.6% and nine in ten within 7%, soft ones worst, but no intensity was compared with a measurement."}, "notes": ["By symmetry, the optical modes are 12Ag + 12Bg, seen in Raman spectra alone; and 14Au + 13Bu, seen in infrared spectra alone.", "Only a few kinds of bond are examined in naming a mode's motion, so it may also stretch others.", "The lines are at their harmonic, transverse frequencies. Stability away from Γ wasn't calculated. Intensities are areas, averaged over directions and for a mole of the formula as it's written. A relative one has the largest as 100, and is null where symmetry forbids the line. Brackets give the direction of the field that is absorbed. Only the main shares of the kinetic energy are given.", "The values leave out spin–orbit coupling.", "The remaining notes are on the crystal's structure and ground state.", "The gap of a halide in r²SCAN+rVV10 is typically 25 to 35% too narrow, by our tests.", "With spin–orbit coupling a gap in r²SCAN+rVV10 is usually too narrow, so it needn't be nearer the real one than the gap without."], "caution": "Some of these results are doubtful; see the notes after them.", "structure": {"cell": {"a": 6.997, "b": 7.328, "c": 12.099, "beta": 124.46}, "sites": [["K", "4e", 0.2713, 0.0683, 0.7505], ["Te", "2a", 0, 0, 0], ["Cl", "4e", 0.1769, 0.0079, 0.2507], ["Cl", "4e", 0.229, 0.7095, 0.0335], ["Cl", "4e", 0.3353, 0.1957, 0.0387]], "relaxed_in": "r²SCAN+rVV10", "starting_structure": "a calculated one from the Materials Cloud three-dimensional crystals database, as copied in the data set Massive Atomic Diversity"}, "values": {"infrared_active_lines": 27, "strongest_line_cm-1": 236, "its_intensity_km_per_mol": 464, "total_intensity_km_per_mol": 1699, "highest_polar_longitudinal_frequency_cm-1": 299, "lines": [{"frequency_cm-1": 37, "symmetry": "Au (∥ b)", "relative_intensity": 0, "raman_active": false, "kinetic_energy": "Cl 44%, Te 35%, K 21%", "motion": "shifts TeCl₆ groups"}, {"frequency_cm-1": 46, "symmetry": "Bu (⊥ b)", "relative_intensity": 0, "raman_active": false, "kinetic_energy": "Cl 44%, Te 40%, K 16%", "motion": "shifts TeCl₆ groups"}, {"frequency_cm-1": 50, "symmetry": "Ag", "relative_intensity": null, "raman_active": true, "kinetic_energy": "Cl 55%, K 45%"}, {"frequency_cm-1": 57, "symmetry": "Bg", "relative_intensity": null, "raman_active": true, "kinetic_energy": "Cl 69%, K 31%", "motion": "turns TeCl₆ groups"}, {"frequency_cm-1": 59, "symmetry": "Ag", "relative_intensity": null, "raman_active": true, "kinetic_energy": "Cl 97%", "motion": "turns TeCl₆ groups"}, {"frequency_cm-1": 64, "symmetry": "Au (∥ b)", "relative_intensity": 0, "raman_active": false, "kinetic_energy": "Cl 44%, Te 34%, K 21%", "motion": "shifts TeCl₆ groups"}, {"frequency_cm-1": 66, "symmetry": "Bg", "relative_intensity": null, "raman_active": true, "kinetic_energy": "Cl 90%", "motion": "turns TeCl₆ groups"}, {"frequency_cm-1": 70, "symmetry": "Bg", "relative_intensity": null, "raman_active": true, "kinetic_energy": "Cl 86%", "motion": "turns TeCl₆ groups"}, {"frequency_cm-1": 70, "symmetry": "Au (∥ b)", "relative_intensity": 0, "raman_active": false, "kinetic_energy": "K 48%, Cl 32%, Te 20%"}, {"frequency_cm-1": 79, "symmetry": "Ag", "relative_intensity": null, "raman_active": true, "kinetic_energy": "Cl 92%", "motion": "turns TeCl₆ groups"}, {"frequency_cm-1": 80, "symmetry": "Au (∥ b)", "relative_intensity": 1, "raman_active": false, "kinetic_energy": "K 48%, Cl 40%"}, {"frequency_cm-1": 82, "symmetry": "Bu (⊥ b)", "relative_intensity": 0, "raman_active": false, "kinetic_energy": "Cl 54%, K 37%"}, {"frequency_cm-1": 87, "symmetry": "Ag", "relative_intensity": null, "raman_active": true, "kinetic_energy": "K 86%"}, {"frequency_cm-1": 87, "symmetry": "Bu (⊥ b)", "relative_intensity": 13, "raman_active": false, "kinetic_energy": "K 65%, Cl 19%, Te 15%"}, {"frequency_cm-1": 92, "symmetry": "Ag", "relative_intensity": null, "raman_active": true, "kinetic_energy": "K 74%, Cl 26%"}, {"frequency_cm-1": 93, "symmetry": "Bu (⊥ b)", "relative_intensity": 11, "raman_active": false, "kinetic_energy": "K 59%, Cl 26%"}, {"frequency_cm-1": 94, "symmetry": "Bg", "relative_intensity": null, "raman_active": true, "kinetic_energy": "K 73%, Cl 27%"}, {"frequency_cm-1": 96, "symmetry": "Bg", "relative_intensity": null, "raman_active": true, "kinetic_energy": "K 62%, Cl 38%"}, {"frequency_cm-1": 100, "symmetry": "Au (∥ b)", "relative_intensity": 7, "raman_active": false, "kinetic_energy": "Cl 58%, K 29%", "motion": "bends TeCl₆ groups"}, {"frequency_cm-1": 101, "symmetry": "Bu (⊥ b)", "relative_intensity": 1, "raman_active": false, "kinetic_energy": "Cl 96%", "motion": "bends TeCl₆ groups"}, {"frequency_cm-1": 104, "symmetry": "Au (∥ b)", "relative_intensity": 2, "raman_active": false, "kinetic_energy": "Cl 74%, K 22%", "motion": "bends TeCl₆ groups"}, {"frequency_cm-1": 106, "symmetry": "Au (∥ b)", "relative_intensity": 0, "raman_active": false, "kinetic_energy": "Cl 92%", "motion": "bends TeCl₆ groups"}, {"frequency_cm-1": 114, "symmetry": "Au (∥ b)", "relative_intensity": 0, "raman_active": false, "kinetic_energy": "Cl 83%", "motion": "bends TeCl₆ groups"}, {"frequency_cm-1": 114, "symmetry": "Ag", "relative_intensity": null, "raman_active": true, "kinetic_energy": "Cl 67%, K 33%"}, {"frequency_cm-1": 115, "symmetry": "Bu (⊥ b)", "relative_intensity": 0, "raman_active": false, "kinetic_energy": "Cl 92%", "motion": "bends TeCl₆ groups"}, {"frequency_cm-1": 120, "symmetry": "Bu (⊥ b)", "relative_intensity": 4, "raman_active": false, "kinetic_energy": "Cl 76%, K 16%", "motion": "bends TeCl₆ groups"}, {"frequency_cm-1": 122, "symmetry": "Bg", "relative_intensity": null, "raman_active": true, "kinetic_energy": "K 56%, Cl 44%"}, {"frequency_cm-1": 123, "symmetry": "Au (∥ b)", "relative_intensity": 1, "raman_active": false, "kinetic_energy": "Cl 72%, K 25%", "motion": "bends TeCl₆ groups"}, {"frequency_cm-1": 125, "symmetry": "Bu (⊥ b)", "relative_intensity": 0, "raman_active": false, "kinetic_energy": "Cl 86%", "motion": "bends TeCl₆ groups"}, {"frequency_cm-1": 133, "symmetry": "Bu (⊥ b)", "relative_intensity": 4, "raman_active": false, "kinetic_energy": "Cl 78%, K 17%", "motion": "bends TeCl₆ groups"}, {"frequency_cm-1": 136, "symmetry": "Au (∥ b)", "relative_intensity": 0, "raman_active": false, "kinetic_energy": "Cl 78%, K 19%", "motion": "bends TeCl₆ groups"}, {"frequency_cm-1": 140, "symmetry": "Ag", "relative_intensity": null, "raman_active": true, "kinetic_energy": "Cl 77%, K 23%", "motion": "bends TeCl₆ groups"}, {"frequency_cm-1": 140, "symmetry": "Bg", "relative_intensity": null, "raman_active": true, "kinetic_energy": "Cl 74%, K 26%", "motion": "bends TeCl₆ groups"}, {"frequency_cm-1": 141, "symmetry": "Au (∥ b)", "relative_intensity": 8, "raman_active": false, "kinetic_energy": "Cl 63%, K 34%", "motion": "bends TeCl₆ groups"}, {"frequency_cm-1": 145, "symmetry": "Bg", "relative_intensity": null, "raman_active": true, "kinetic_energy": "Cl 98%", "motion": "bends TeCl₆ groups"}, {"frequency_cm-1": 146, "symmetry": "Bu (⊥ b)", "relative_intensity": 12, "raman_active": false, "kinetic_energy": "Cl 63%, K 34%", "motion": "bends TeCl₆ groups"}, {"frequency_cm-1": 146, "symmetry": "Ag", "relative_intensity": null, "raman_active": true, "kinetic_energy": "Cl 89%", "motion": "bends TeCl₆ groups"}, {"frequency_cm-1": 152, "symmetry": "Ag", "relative_intensity": null, "raman_active": true, "kinetic_energy": "Cl 82%, K 18%", "motion": "bends TeCl₆ groups"}, {"frequency_cm-1": 160, "symmetry": "Bg", "relative_intensity": null, "raman_active": true, "kinetic_energy": "Cl 73%, K 27%", "motion": "bends TeCl₆ groups"}, {"frequency_cm-1": 231, "symmetry": "Bu (⊥ b)", "relative_intensity": 93, "raman_active": false, "kinetic_energy": "Cl 55%, Te 45%", "motion": "stretches Te–Cl antisymmetrically"}, {"frequency_cm-1": 236, "symmetry": "Au (∥ b)", "relative_intensity": 100, "raman_active": false, "kinetic_energy": "Cl 55%, Te 44%", "motion": "stretches Te–Cl antisymmetrically"}, {"frequency_cm-1": 238, "symmetry": "Ag", "relative_intensity": null, "raman_active": true, "kinetic_energy": "Cl 100%", "motion": "stretches Te–Cl antisymmetrically"}, {"frequency_cm-1": 240, "symmetry": "Bg", "relative_intensity": null, "raman_active": true, "kinetic_energy": "Cl 100%", "motion": "stretches Te–Cl antisymmetrically"}, {"frequency_cm-1": 240, "symmetry": "Ag", "relative_intensity": null, "raman_active": true, "kinetic_energy": "Cl 100%", "motion": "stretches Te–Cl antisymmetrically"}, {"frequency_cm-1": 242, "symmetry": "Bu (⊥ b)", "relative_intensity": 83, "raman_active": false, "kinetic_energy": "Cl 58%, Te 42%", "motion": "stretches Te–Cl antisymmetrically"}, {"frequency_cm-1": 243, "symmetry": "Au (∥ b)", "relative_intensity": 0, "raman_active": false, "kinetic_energy": "Cl 55%, Te 42%", "motion": "stretches Te–Cl antisymmetrically"}, {"frequency_cm-1": 245, "symmetry": "Bu (⊥ b)", "relative_intensity": 23, "raman_active": false, "kinetic_energy": "Cl 53%, Te 43%", "motion": "stretches Te–Cl antisymmetrically"}, {"frequency_cm-1": 255, "symmetry": "Bg", "relative_intensity": null, "raman_active": true, "kinetic_energy": "Cl 99%", "motion": "stretches Te–Cl antisymmetrically"}, {"frequency_cm-1": 260, "symmetry": "Au (∥ b)", "relative_intensity": 0, "raman_active": false, "kinetic_energy": "Cl 59%, Te 40%", "motion": "stretches Te–Cl antisymmetrically"}, {"frequency_cm-1": 279, "symmetry": "Bg", "relative_intensity": null, "raman_active": true, "kinetic_energy": "Cl 100%", "motion": "stretches Te–Cl symmetrically"}, {"frequency_cm-1": 284, "symmetry": "Ag", "relative_intensity": null, "raman_active": true, "kinetic_energy": "Cl 100%", "motion": "stretches Te–Cl symmetrically"}]}, "ground_state": {"method": "r²SCAN+rVV10", "program": "dft", "energy_above_hull_meV_per_atom": 0, "magnetic_order": "none"}, "notes_on_the_results": {"notes": ["The second strongest line, at 231 cm⁻¹, is 93% as strong as the strongest, so a small error could make them change places.", "The Born charges, as means over directions and each element's atoms, are 1.20 for K, 4.51 for Te and −1.15 for Cl. A line's dipole needn't follow from the mean Born charges, since their principal values run from −2.41 to −0.49 for Cl."]}, "run_times": {"this_property": ["r²SCAN+rVV10 finite-difference Γ-point phonons with their ground state (18 atoms, 24 k-points): 1.8 min on 16 vCPUs (AMD EPYC).", "r²SCAN DFPT permittivity and Born charges with their ground state (18 atoms, 24 k-points, further k-points of its own for the field's response): 19 s on 16 vCPUs (AMD EPYC).", "Together these used 34 vCPU-minutes."]}}